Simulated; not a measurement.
{"material": "amorphous SiO₂/largely crystalline HfO₂ with an oxide layer of 75% U and 25% Te", "family": "dipole layers between amorphous silica and largely crystalline hafnia", "design": {"dopant": "Te", "codopant": "U", "share": 75}, "added_cations_1e14_per_cm2": {"Te": 1.81, "U": 5.44}, "method": "Learned potentials made this structure. NEP89 quenched the two films, and PET-MAD relaxed them, and then, with every mass set to 25 u, melted the middle of the stack at 5000 K, held it at 3200 K for 4.5 ps, cooled it to 1400 K in 9 ps and then to 100 K, and relaxed it. r²SCAN at 500 eV (PAW, Γ point, dipole correction) then relaxed it for up to 12 steps, towards 0.12 eV/Å. Atoms tagged 0 stayed where the potentials put them, and those tagged 2 moved as one body. The undoped stacks' and crystalline oxides' values were calculated beforehand in the DFT code, with the same PAW files. A threshold shift is the vacuum step of a blank, which is the same stack with a layer of HfO₂, less this stack's.", "check_against_measurements": "This method missed its check: for six elements, differences between mean shifts were 0.32 V off, where 0.25 was allowed and predicting no change gives 0.44. That supports a large change's direction, and not its size. The other quantities are unchecked. No measured shift was compared for Te. No measured shift was compared for U.", "limits": "There is no silicon channel, gate metal or fixed charge, and the layer was put at the interface by hand. The potentials have no explicit long-range electrostatics. PET-MAD's energies favour large dipoles more than r²SCAN's do, so it probably exaggerates differences between layers. The slab's free faces can set its gap. The melt's height is fixed by an assumed volume for each oxide, which the added thickness mostly repeats.", "note": "This is one small glass. Its step scatters from glass to glass by 0.6 to 1.2 V, depending on the layer, so only the mean of many is a prediction. A state's shares are as the DFT code divides it among the atoms, and another division would give other shares.", "zero_of_the_shifts": "The blank only adds HfO₂ to HfO₂, which should shift nothing, yet its vacuum step lies 0.26 ± 0.05 V from that of the stack with no layer, for an unknown cause. So the zero of these shifts is unsure by about that much, and those from the blank were mostly more negative than the measured ones.", "threshold_shift_of_all_cells_V": {"mean": -0.305, "standard_error": 0.071, "cells": 121, "mean_from_the_stack_with_no_layer": -0.029}, "r2SCAN": {"vacuum_step_hafnia_less_silica_eV": -1.414, "slab_gap_eV": 1.711, "highest_filled_state_shares": {"O": 0.96, "Si": 0.0, "Hf": 0.04, "U": 0.0, "Te": 0.0}, "lowest_empty_state_shares": {"O": 0.11, "Si": 0.0, "Hf": 0.0, "U": 0.89, "Te": 0.0}, "threshold_shift_V": 0.438, "largest_force_left_eV_per_angstrom": 0.115, "dopants": {"Te": {"effective_coordination_number": 2.98, "oxygen_bond_angstrom": 1.873, "share_of_its_oxygens_on_Si": 0.17, "share_of_its_oxygens_on_Hf": 0.67}, "U": {"effective_coordination_number": 4.6, "oxygen_bond_angstrom": 2.02, "share_of_its_oxygens_on_Si": 0.1, "share_of_its_oxygens_on_Hf": 0.67}}, "Si_O_Si_bridges": 46, "oxygens_on_one_Si": 4, "O_O_bonds": 0}, "structure_from_the_learned_potentials": {"cell_angstrom": [10.5, 10.5, 31.0], "elements": "O O O O O O Si O Si Si Si O O O O O Si Si Si O O O O O O Si Si Si O O O Si O O O O Si O O O O Si O O O O Si Si O O Si Si O O Si O O O O O Si Si Si Si O O O Si O O O Si O O Hf O O Hf O Hf O O O Hf O Hf O O O O Hf O Hf Hf Hf Hf O O O O O O Hf O O O Hf O Hf O O O O Hf O O Hf Hf O O O Hf O O Hf O Hf O O O Hf Hf O O O Hf Hf O O O O Hf O O U U O O O O O Te O O O O O O O O O O Te O O O O O U U O U O U", "tags": "101110011011010001010010011000100001011110010000100011110011111001010101211122122221221112212111211211222111121122221212211221122111221221112221111111111111111111111111111111", "positions_angstrom": [[7.875, 2.669, 9.962], [5.072, 6.774, 6.71], [5.796, 5.882, 10.051], [5.83, 5.709, 15.885], [1.44, 8.192, 12.002], [7.881, 7.636, 6.373], [1.552, 8.604, 6.716], [5.923, 8.396, 11.033], [4.238, 5.468, 9.999], [4.148, 9.952, 6.548], [8.387, 0.128, 11.903], [3.478, 6.656, 10.807], [2.979, 3.093, 6.618], [3.646, 2.091, 12.599], [3.766, 5.393, 8.44], [9.77, 1.144, 8.805], [4.413, 2.364, 6.849], [5.874, 8.995, 12.555], [8.202, 1.289, 9.209], [4.041, 4.033, 10.738], [1.189, 4.68, 8.199], [5.832, 3.13, 6.541], [8.378, 9.583, 18.903], [2.469, 7.542, 7.58], [9.342, 5.638, 5.652], [1.947, 6.82, 11.304], [3.51, 0.538, 12.101], [9.357, 4.074, 6.099], [6.7, 7.83, 8.565], [0.802, 9.751, 7.579], [1.115, 6.717, 9.934], [0.252, 5.694, 9.06], [4.373, 0.968, 6.001], [9.897, 6.681, 8.06], [2.63, 5.498, 6.117], [8.05, 6.86, 10.74], [3.447, 0.871, 9.002], [8.421, 1.716, 12.32], [0.746, 9.859, 10.139], [6.008, 2.569, 11.791], [9.642, 6.052, 12.669], [7.42, 2.819, 6.821], [1.883, 1.278, 8.819], [4.795, 4.397, 13.266], [0.444, 3.66, 6.011], [4.423, 2.023, 8.438], [1.805, 4.212, 6.743], [0.62, 0.262, 8.819], [7.232, 9.896, 12.746], [3.784, 10.035, 8.141], [9.432, 7.019, 6.52], [6.34, 7.835, 6.987], [5.9, 7.815, 13.642], [9.782, 4.967, 10.148], [6.618, 7.28, 10.093], [1.612, 5.579, 12.296], [8.34, 2.939, 5.413], [7.462, 1.465, 7.754], [1.549, 8.386, 17.407], [3.788, 0.535, 10.519], [4.611, 3.322, 12.1], [8.844, 5.577, 11.34], [0.476, 5.601, 13.461], [3.541, 6.37, 7.166], [8.438, 3.956, 7.497], [7.96, 0.086, 10.295], [2.795, 9.296, 5.843], [7.562, 2.866, 11.531], [5.598, 9.187, 6.423], [9.837, 9.977, 12.255], [0.24, 7.899, 5.976], [0.848, 9.669, 11.731], [7.779, 3.048, 23.569], [5.071, 0.153, 19.279], [3.431, 4.61, 19.801], [6.799, 7.349, 17.815], [7.779, 10.049, 23.57], [3.941, 1.294, 24.066], [9.556, 9.935, 15.695], [1.275, 6.543, 25.161], [7.823, 1.296, 25.526], [10.307, 6.545, 23.767], [10.306, 3.045, 23.769], [5.842, 6.665, 21.585], [2.57, 4.794, 25.537], [1.276, 3.043, 25.162], [0.338, 5.21, 17.194], [6.768, 0.922, 21.259], [0.035, 0.729, 19.64], [7.822, 4.795, 25.524], [6.53, 3.042, 25.156], [2.52, 9.845, 20.184], [9.193, 4.794, 24.054], [5.885, 2.831, 21.785], [6.405, 9.253, 18.354], [0.553, 10.169, 21.325], [0.129, 1.293, 25.582], [4.549, 4.388, 17.913], [4.551, 8.298, 18.524], [5.383, 1.292, 25.587], [4.944, 6.072, 19.913], [3.403, 6.945, 13.491], [1.276, 10.042, 25.162], [0.129, 4.795, 25.583], [2.529, 6.547, 23.58], [9.573, 8.621, 21.949], [1.306, 3.383, 21.816], [9.412, 6.427, 19.147], [8.855, 4.757, 20.19], [10.305, 10.043, 23.771], [6.929, 10.273, 16.692], [9.354, 1.129, 17.564], [5.054, 10.043, 23.774], [6.53, 6.542, 25.155], [2.57, 1.297, 25.538], [5.382, 8.292, 25.587], [4.951, 6.419, 17.818], [9.193, 1.294, 24.054], [1.948, 0.171, 12.402], [2.528, 3.048, 23.579], [7.78, 6.547, 23.569], [8.747, 8.03, 20.285], [1.704, 3.461, 19.777], [2.57, 8.296, 25.536], [3.942, 8.293, 24.064], [0.117, 8.786, 19.701], [10.246, 9.516, 17.761], [5.383, 4.793, 25.587], [7.822, 8.295, 25.524], [7.134, 1.828, 18.616], [5.194, 10.104, 21.304], [0.857, 2.179, 18.329], [0.128, 8.292, 25.584], [5.054, 3.043, 23.774], [1.289, 0.319, 17.541], [6.53, 10.042, 25.156], [9.193, 8.293, 24.054], [4.562, 8.291, 21.977], [2.942, 4.624, 21.718], [10.101, 4.554, 21.754], [5.054, 6.542, 23.772], [3.941, 4.793, 24.066], [2.528, 10.049, 23.58], [4.834, 3.013, 20.018], [8.453, 1.432, 20.0], [3.067, 9.867, 18.319], [7.604, 3.299, 20.813], [9.699, 3.099, 19.278], [9.307, 1.011, 21.764], [3.046, 1.928, 18.199], [2.7, 6.021, 18.489], [8.349, 0.808, 15.954], [3.685, 7.074, 16.286], [5.606, 4.769, 22.137], [7.896, 4.388, 11.902], [3.918, 10.178, 16.752], [7.72, 6.31, 20.958], [5.404, 2.221, 16.245], [1.341, 1.427, 21.813], [6.656, 8.68, 20.493], [4.574, 9.99, 12.728], [8.509, 5.378, 15.397], [1.872, 3.139, 14.892], [0.823, 2.773, 16.385], [0.835, 6.54, 14.728], [7.723, 4.652, 18.236], [4.39, 1.328, 22.018], [9.628, 7.686, 16.872], [5.054, 2.335, 18.024], [1.691, 6.446, 16.686], [0.439, 4.012, 13.964], [4.694, 6.2, 14.456], [2.765, 4.681, 15.506], [8.624, 5.993, 17.124]]}, "structure_after_r2SCAN": {"cell_angstrom": [10.5, 10.5, 31.0], "elements": "O O O O O O Si O Si Si Si O O O O O Si Si Si O O O O O O Si Si Si O O O Si O O O O Si O O O O Si O O O O Si Si O O Si Si O O Si O O O O O Si Si Si Si O O O Si O O O Si O O Hf O O Hf O Hf O O O Hf O Hf O O O O Hf O Hf Hf Hf Hf O O O O O O Hf O O O Hf O Hf O O O O Hf O O Hf Hf O O O Hf O O Hf O Hf O O O Hf Hf O O O Hf Hf O O O O Hf O O U U O O O O O Te O O O O O O O O O O Te O O O O O U U O U O U", "tags": "101110011011010001010010011000100001011110010000100011110011111001010101211122122221221112212111211211222111121122221212211221122111221221112221111111111111111111111111111111", "positions_angstrom": [[7.821, 2.653, 9.977], [5.072, 6.774, 6.71], [5.772, 5.892, 10.068], [5.678, 5.895, 15.968], [1.414, 8.215, 11.997], [7.881, 7.636, 6.373], [1.552, 8.604, 6.716], [5.899, 8.395, 11.049], [4.216, 5.476, 10.005], [4.148, 9.952, 6.548], [8.38, 0.14, 11.905], [3.453, 6.663, 10.808], [2.979, 3.093, 6.618], [3.623, 2.118, 12.612], [3.766, 5.393, 8.44], [9.77, 1.144, 8.805], [4.413, 2.364, 6.849], [5.857, 9.028, 12.556], [8.202, 1.289, 9.209], [4.012, 4.053, 10.758], [1.189, 4.68, 8.199], [5.832, 3.13, 6.541], [8.137, 9.824, 18.913], [2.469, 7.542, 7.58], [9.342, 5.638, 5.652], [1.928, 6.84, 11.312], [3.501, 0.572, 12.102], [9.357, 4.074, 6.099], [6.7, 7.83, 8.565], [0.802, 9.751, 7.579], [1.103, 6.715, 9.941], [0.252, 5.694, 9.06], [4.373, 0.968, 6.001], [9.897, 6.681, 8.06], [2.63, 5.498, 6.117], [8.034, 6.872, 10.695], [3.447, 0.871, 9.002], [8.391, 1.728, 12.332], [0.738, 9.866, 10.14], [5.994, 2.687, 11.894], [9.597, 6.191, 12.613], [7.42, 2.819, 6.821], [1.883, 1.278, 8.819], [4.605, 4.483, 13.319], [0.444, 3.66, 6.011], [4.423, 2.023, 8.438], [1.805, 4.212, 6.743], [0.62, 0.262, 8.819], [7.226, 9.9, 12.743], [3.784, 10.035, 8.141], [9.432, 7.019, 6.52], [6.34, 7.835, 6.987], [5.846, 7.87, 13.682], [9.78, 4.967, 10.144], [6.593, 7.289, 10.09], [1.57, 5.637, 12.345], [8.34, 2.939, 5.413], [7.462, 1.465, 7.754], [1.414, 8.641, 17.432], [3.794, 0.555, 10.523], [4.557, 3.382, 12.15], [8.836, 5.61, 11.308], [0.39, 5.763, 13.463], [3.541, 6.37, 7.166], [8.438, 3.956, 7.497], [7.97, 0.085, 10.298], [2.795, 9.296, 5.843], [7.544, 2.894, 11.55], [5.598, 9.187, 6.423], [9.835, 10.01, 12.268], [0.24, 7.899, 5.976], [0.838, 9.694, 11.73], [7.478, 3.236, 23.572], [4.822, 0.353, 19.331], [3.189, 4.837, 19.86], [6.595, 7.576, 17.832], [7.477, 10.237, 23.572], [3.639, 1.482, 24.069], [9.131, 10.074, 15.736], [0.973, 6.731, 25.164], [7.521, 1.484, 25.529], [10.005, 6.733, 23.77], [10.004, 3.233, 23.772], [5.613, 6.87, 21.618], [2.268, 4.982, 25.54], [0.974, 3.231, 25.165], [0.118, 5.386, 17.158], [6.528, 1.106, 21.26], [-0.208, 0.946, 19.646], [7.521, 4.984, 25.527], [6.228, 3.231, 25.159], [2.279, 10.03, 20.272], [8.891, 4.982, 24.057], [5.646, 3.033, 21.817], [6.158, 9.46, 18.39], [0.362, 10.35, 21.31], [-0.173, 1.482, 25.585], [4.292, 4.573, 17.947], [4.303, 8.514, 18.461], [5.081, 1.481, 25.59], [4.696, 6.303, 19.928], [3.362, 7.096, 13.444], [0.974, 10.231, 25.165], [-0.173, 4.983, 25.586], [2.227, 6.735, 23.583], [9.324, 8.806, 21.934], [1.027, 3.584, 21.824], [9.19, 6.618, 19.128], [8.59, 4.97, 20.185], [10.004, 10.232, 23.774], [6.598, 10.556, 16.75], [9.119, 1.37, 17.52], [4.752, 10.232, 23.777], [6.228, 6.731, 25.158], [2.268, 1.485, 25.541], [5.08, 8.481, 25.59], [4.737, 6.614, 17.84], [8.891, 1.482, 24.057], [1.942, 0.192, 12.396], [2.226, 3.236, 23.582], [7.478, 6.736, 23.572], [8.512, 8.232, 20.273], [1.449, 3.709, 19.789], [2.269, 8.484, 25.539], [3.64, 8.482, 24.067], [-0.136, 8.992, 19.664], [10.015, 9.709, 17.73], [5.081, 4.982, 25.59], [7.52, 8.483, 25.526], [6.883, 2.041, 18.614], [4.942, 10.294, 21.356], [0.612, 2.409, 18.353], [-0.174, 8.481, 25.587], [4.752, 3.232, 23.777], [1.039, 0.535, 17.558], [6.228, 10.231, 25.159], [8.892, 8.482, 24.056], [4.309, 8.474, 21.992], [2.682, 4.82, 21.757], [9.829, 4.753, 21.752], [4.752, 6.731, 23.775], [3.639, 4.981, 24.068], [2.226, 10.238, 23.583], [4.596, 3.246, 20.047], [8.209, 1.636, 20.018], [2.823, 10.119, 18.368], [7.358, 3.5, 20.826], [9.438, 3.297, 19.278], [9.051, 1.24, 21.778], [2.797, 2.096, 18.33], [2.447, 6.207, 18.462], [8.035, 1.026, 15.988], [3.48, 7.21, 16.245], [5.35, 4.967, 22.124], [7.938, 4.405, 11.904], [3.713, 10.539, 16.834], [7.489, 6.52, 20.966], [5.17, 2.58, 16.282], [1.08, 1.635, 21.79], [6.398, 8.87, 20.493], [4.573, 10.036, 12.74], [8.378, 5.669, 15.354], [1.734, 3.341, 14.909], [0.735, 2.974, 16.412], [0.737, 6.762, 14.688], [7.467, 4.897, 18.245], [4.147, 1.527, 22.025], [9.608, 7.834, 16.863], [4.81, 2.543, 18.056], [1.436, 6.683, 16.698], [0.282, 4.21, 14.043], [4.568, 6.329, 14.484], [2.582, 4.889, 15.534], [8.384, 6.208, 17.094]]}, "run_times": ["melt and quench of 2 cells with the learned potential PET-MAD, 64 runs (174 atoms): 2,227 to 6,177 s each on 4 vCPUs (AMD EPYC, Intel Xeon).", "r²SCAN relaxation, 127 runs (174 atoms): 573 to 6,241 s each on 16 vCPUs (AMD EPYC, Intel Xeon).", "HSE06 single point, 4 runs (174 atoms): 844 to 1,177 s each on 16 vCPUs (AMD EPYC)."]}